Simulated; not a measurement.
{"formula": "RbLiTlI3", "space_group": "P2_1/m", "property": "electric field gradients and quadrupole couplings", "method": {"name": "r²SCAN+rVV10", "program": "dft", "known_error": "In our tests on 74 crystals, 83 quadrupole couplings of various elements lay typically 10% from the measured ones, and within 25% four times in five, though small ones can be far off."}, "notes": ["The gradients are for atoms at rest. Vzz is the tensor's principal value of largest size. A coupling is the size of eQVzz/h, for the isotope's tabulated quadrupole moment Q (Stone, IAEA, INDC(NDS)-0833, 2021). A site's number counts its element's sites in the structure's order.", "Spin–orbit coupling is left out, which can move the gradients at and beside Tl and I. In our tests it moved some heavy elements' by next to nothing, and Bi's in Bi₂Se₃ by over half.", "We haven't compared a gradient at Tl with measurement, so the known error doesn't cover it.", "The remaining notes are on the crystal's structure and ground state.", "Without spin–orbit coupling, the gap in r²SCAN+rVV10 of a halide of Tl or Pb is typically about 10% too narrow.", "With spin–orbit coupling a gap in r²SCAN+rVV10 is usually too narrow, so it needn't be nearer the real one than the gap without."], "caution": "Some of these results are doubtful; see the notes after them.", "values": {"sites": {"Rb": {"Vzz_1e21_V_per_m2": 1.63, "asymmetry": 0.34, "isotope": "87Rb", "quadrupole_coupling_size_MHz": 5.25, "highest_NQR_line_MHz": 2.67}, "Li": {"Vzz_1e21_V_per_m2": -0.034, "asymmetry": 0.86, "isotope": "7Li", "quadrupole_coupling_size_MHz": 0.033, "highest_NQR_line_MHz": 0.019}, "Tl": {"Vzz_1e21_V_per_m2": 3.82, "asymmetry": 0.67}, "I1": {"Vzz_1e21_V_per_m2": 2.89, "asymmetry": 0.9, "Vzz_axis": "at 27° to its shortest bond (to Li)", "isotope": "127I", "quadrupole_coupling_size_MHz": 48.1, "highest_NQR_line_MHz": 12.9}, "I2": {"Vzz_1e21_V_per_m2": 5.79, "asymmetry": 0.4, "Vzz_axis": "at 48° to its shortest bond (to Tl)", "isotope": "127I", "quadrupole_coupling_size_MHz": 96.4, "highest_NQR_line_MHz": 28.1}, "I3": {"Vzz_1e21_V_per_m2": 7.0, "asymmetry": 0.42, "Vzz_axis": "along b", "isotope": "127I", "quadrupole_coupling_size_MHz": 116, "highest_NQR_line_MHz": 33.8}}}, "structure": {"cell": {"a": 10.087, "b": 4.803, "c": 10.482, "beta": 106.21}, "sites": [["Rb", "2e", 0.1922, 0.25, 0.2399], ["Li", "2e", 0.0955, 0.25, 0.6118], ["Tl", "2e", 0.6474, 0.25, 0.1226], ["I", "2e", 0.0994, 0.25, 0.8706], ["I", "2e", 0.548, 0.25, 0.7805], ["I", "2e", 0.8141, 0.25, 0.4749]], "relaxed_in": "r²SCAN+rVV10", "starting_structure": "a calculated one from the Alexandria database"}, "ground_state": {"method": "r²SCAN+rVV10", "program": "dft", "energy_above_hull_meV_per_atom": 35, "magnetic_order": "none"}, "notes_on_the_results": {"notes": ["By Löwdin's projections, I1's p orbital along the axis of Vzz holds 1.86 electrons, and the two across it 1.85 each on average; I2's p orbital along the axis of Vzz holds 1.79 electrons, and the two across it 1.83 each on average; I3's p orbital along the axis of Vzz holds 1.87 electrons, and the two across it 1.88 each on average. These counts move charge from anions to cations, so they compare only between sites with like neighbours, and to about 0.03 electron. In our tests an imbalance of under 0.2 electron followed the gradient poorly.", "Where the asymmetry is near 1, Vzz's sign and axis say little.", "The remaining notes are on the crystal's structure and ground state.", "The crystal's relaxation moved far from the starting structure."]}, "run_times": {"this_property": ["r²SCAN+rVV10 single point with electric field gradients (12 atoms, 80 k-points): 7 s on 16 vCPUs (AMD EPYC).", "r²SCAN+rVV10 single point (12 atoms, 80 k-points): 8 s on 16 vCPUs (AMD EPYC).", "Together these used 4.0 vCPU-minutes."]}}